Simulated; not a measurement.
{"formula": "Li3BiO(OH)4·2H2O", "space_group": "P-1", "property": "refractive index and optical absorption", "method": {"name": "r²SCAN+rVV10 by independent particles, moved to HSE06's gap, without excitons, local fields, phonons or spin–orbit coupling", "program": "dft", "known_error": "In our tests on 54 crystals with direct gaps over 1.2 eV, it missed the refractive index measured below the gap by 3% on average, while Abbe numbers were about a quarter too high, and absorption near the edge was often only half the measured."}, "notes": ["Local fields would lower the index and the absorption most for light polarised perpendicular to its layers. In our tests on four layered semiconductors, that index less the one within the layers was 0.2 to 0.6 too high, so a large birefringence may be half the real one, and a small one many times too small or of the wrong sign. If p, d or f levels of Bi form a band edge, spin–orbit coupling mixes them, which can brighten a weak or forbidden transition, though not one that parity forbids.", "The onsets share the error of HSE06's gap. In our tests on 56 compounds of Tl, Pb or Bi, HSE06 without spin–orbit coupling missed the measured gap by 0.5 eV on average, and was usually too wide.", "Coordinates of k are in the reciprocal axes of the conventional cell.", "The remaining notes are on the crystal's structure and ground state.", "Without spin–orbit coupling, a wide gap in r²SCAN+rVV10 of an oxide of Bi is typically within about 10% of the measured edge of absorption.", "With spin–orbit coupling a gap in r²SCAN+rVV10 is usually too narrow, so it needn't be nearer the real one than the gap without."], "caution": "Some of these results are doubtful; see the notes after them.", "values": {"refractive_index_at_long_wavelengths": 1.75, "electronic_permittivity": 3.05, "refractive_index_at_589_nm": 1.78, "refractive_index_at_589_nm_by_polarisation": {"at 21° from c": 1.75, "at 18° from a": 1.77, "at 21° from b": 1.8}, "birefringence_at_long_wavelengths": 0.05, "birefringence_at_589_nm": 0.056, "abbe_number": 38, "onset_of_direct_absorption_at_1_per_μm_eV": 5.65, "onset_above_band_gap_eV": 0.12, "onset_of_direct_absorption_at_10_per_μm_eV": 5.82, "direct_absorption_at_589_nm_per_μm": 0, "efficiency_of_an_ideal_solar_cell_0.5_μm_thick_by_direct_absorption_percent": 0.0}, "structure": {"cell": {"a": 6.268, "b": 6.856, "c": 7.814, "alpha": 88.69, "beta": 92.2, "gamma": 65.59}, "sites": [["Li", "2i", 0.0185, 0.155, 0.3825], ["Li", "2i", 0.1956, 0.3781, 0.5997], ["Li", "2i", 0.3321, 0.6294, 0.3765], ["Bi", "2i", 0.4661, 0.8855, 0.6862], ["O", "2i", 0.0812, 0.1237, 0.6315], ["O", "2i", 0.0967, 0.1213, 0.1216], ["O", "2i", 0.164, 0.3977, 0.3579], ["O", "2i", 0.2526, 0.6941, 0.1031], ["O", "2i", 0.2484, 0.3768, 0.9203], ["O", "2i", 0.3203, 0.6177, 0.6425], ["O", "2i", 0.4464, 0.8562, 0.4196], ["H", "2i", -0.0033, 0.8304, 0.2625], ["H", "2i", 0.0491, 0.8139, 0.9564], ["H", "2i", 0.1598, 0.963, 0.1125], ["H", "2i", 0.0986, 0.4445, 0.2427], ["H", "2i", 0.2089, 0.2757, -0.0117], ["H", "2i", 0.2445, 0.4923, -0.0002], ["H", "2i", 0.3189, 0.5627, 0.757], ["H", "2i", 0.4076, 0.6875, 0.0839]], "relaxed_in": "r²SCAN+rVV10", "starting_structure": "a calculated one from the Alexandria database"}, "ground_state": {"method": "r²SCAN+rVV10", "program": "dft", "energy_above_hull_meV_per_atom": 22, "magnetic_order": "none"}, "notes_on_the_results": {"notes": ["Every transition is moved up by 0.87 eV, which makes the least direct gap 5.65 eV, as in HSE06. The band gap in HSE06 is 5.52 eV, and without phonons nothing is absorbed between the two.", "The transition across r²SCAN+rVV10's least direct gap, at a point near k = (0.06, 0.44, 0.37), is weak: its Kane energy 2|p|²/m is 0.59 eV, as a mean over polarisations. The first transition at that point whose mean Kane energy is 1 eV or more lies 0.80 eV higher.", "The polarisations' onsets lie close together: their spread, from where one reaches 1 per μm to where all do, is 0.08 eV.", "Up to 13 eV, the mean ε₂, smoothed by 0.1 eV, has a peak of 4.2 at 7.0 eV.", "Spin–orbit coupling, which is left out, narrows the least direct gap by 0.35 eV, and may move the onsets by as much.", "The remaining notes are on the crystal's structure and ground state.", "The crystal's relaxation moved far from the starting structure."]}, "run_times": {"this_property": ["HSE06 single point with band energies (38 atoms, 3×3×3 k-mesh, bands at 10 k-points): 47 s on 16 vCPUs (Intel Xeon).", "r²SCAN+rVV10 single point with independent-particle optics (38 atoms, 60 k-points, 156 bands, k·p interpolation between the k-points): 39 s on 16 vCPUs (Intel Xeon).", "r²SCAN+rVV10 single point with independent-particle optics (38 atoms, 60 k-points, 1 k-point for the optics, 58 empty bands): 15 s on 16 vCPUs (Intel Xeon).", "Together these used 27 vCPU-minutes."]}}